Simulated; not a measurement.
{"formula": "MoGa5", "space_group": "R-3c", "property": "Bader charges", "method": {"name": "r²SCAN, with Bader's analysis of the density", "program": "our DFT code", "known_error": "In our tests on over 100 crystals, our DFT code's and VASP's mean charges of an element differed by 0.01 e in the median, and by about 0.3 e at most, in perchlorates, where our DFT code's match a calculation with all the electrons."}, "notes": ["A Bader charge is not an oxidation state: in a salt it's usually smaller, and in an alloy it also counts how the atoms share the space.", "Our own script averages the atoms' charges, and gives any maximum of the density on a bond between two like atoms of a non-metal or metalloid to those atoms.", "Electrons between the atoms, as in an electride, count as an atom's unless the density has a maximum there."], "caution": "The crystal's structure or ground state is in some doubt; see the notes after the results.", "structure": {"cell": {"a": 5.083, "c": 25.39}, "sites": [["Mo", "6b", 0, 0, 0], ["Ga", "12c", 0, 0, 0.1735], ["Ga", "18e", 0.3679, 0, 0.25]], "relaxed_in": "r²SCAN", "starting_structure": "a calculated one from the Alexandria database"}, "values": {"mean_charges_e": {"Mo": 0.14, "Ga": -0.03}, "mean_basin_volumes_Å3": {"Mo": 17.2, "Ga": 15.5}}, "ground_state": {"method": "r²SCAN", "program": "our DFT code", "energy_above_hull_meV_per_atom": 106, "magnetic_order": "none"}, "notes_on_the_results": {"notes": ["The remaining notes are on the crystal's structure and ground state.", "Learned potentials relaxed some other structures of this formula and put them higher, and DFT didn't calculate them, so one may still be lower."]}, "run_times": {"this_property": ["Our DFT code, r²SCAN single point with Bader charges (12 atoms, 500 k-points): 30 s on 4 vCPUs (AMD EPYC)."]}}